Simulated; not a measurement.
{"formula": "La2Ti2O7", "space_group": "Cmc2_1", "property": "quasiparticle band gap", "method": {"name": "G₀W₀ from r²SCAN with the DFT code's correction for the incomplete basis and the self-energy's off-diagonal terms, without phonons or spin–orbit coupling, but for the values that name the coupling", "program": "The DFT code, with the basis correction and the off-diagonal terms from", "known_error": "In our tests on 28 compounds of Ti, V or Cr, G₀W₀ from r²SCAN with the basis correction and the self-energy's diagonal alone missed 9 measured band gaps by 0.3 eV on average (by 6% in the median) and by 0.9 at worst, and was too wide in 7 and too narrow in 2. It lay from 0.27 eV below to 2.61 eV above the 19 measured optical gaps, which excitons can lower, and differed from them by 32% in the median. Spin–orbit coupling was included in 24 of those tests."}, "notes": ["For the gap with spin–orbit coupling, each band edge is moved as the coupling moves it in r²SCAN.", "Excitons absorb light below this gap: by some tens of meV in a covalent semiconductor, by up to several tenths of an eV in an oxide, and by 1 to 4 eV where molecular ions or separate groups, such as NO₂⁻ or VO₄³⁻, hold them.", "Coordinates of k are in the reciprocal axes of the conventional cell.", "The remaining notes are on the crystal's structure and ground state.", "A real form can lie above another if it is made at high pressure or temperature. DFT can also misrank two forms, as r²SCAN puts rutile above anatase, and hcp Co above bcc."], "caution": "The crystal's structure or ground state is in some doubt; see the notes after the results.", "structure": {"cell": {"a": 3.908, "b": 25.593, "c": 5.582}, "sites": [["La", "4a", 0, 0.0525, 0], ["La", "4a", 0, 0.2022, 0.417], ["Ti", "4a", 0, 0.337, 0.4581], ["Ti", "4a", 0, 0.4392, 0.9973], ["O", "4a", 0, 0.0497, 0.5272], ["O", "4a", 0, 0.1535, 1], ["O", "4a", 0, 0.2805, 0.6734], ["O", "4a", 0, 0.2976, 0.1935], ["O", "4a", 0, 0.383, 0.8091], ["O", "4a", 0, 0.4077, 0.3168], ["O", "4a", 0, 0.4889, 0.7371]], "relaxed_in": "r²SCAN", "starting_structure": "a calculated one from the Materials Project"}, "values": {"band_gap_eV": 4.57, "gap_type": "indirect", "valence_top_at": "near k = (0.5, 0, 0.28)", "conduction_bottom_at": "Γ", "least_direct_gap_eV": 4.75, "least_direct_gap_at": "Γ", "numerical_error_eV": 0.25, "quasiparticle_weight_at_valence_top": 0.75, "quasiparticle_weight_at_conduction_bottom": 0.76, "gap_between_the_same_states_in_r²SCAN_eV": 3.29, "gap_between_the_same_states_with_bare_exchange_eV": 15.3, "band_gap_with_spin_orbit_eV": 4.57, "least_direct_gap_with_spin_orbit_eV": 4.72}, "measured": ["Measured on La2Ti2O7 (monoclinic perovskite, P21): band gap 3.8 eV.", "Measured on La2Ti2O7 (P21): optical gap 4.0 eV."], "ground_state": {"method": "r²SCAN", "program": "dft", "energy_above_hull_meV_per_atom": 7, "band_gap_eV": 3.29, "magnetic_order": "none"}, "notes_on_the_results": {"notes": ["On 48 k-points, with the screening and the empty bands cut off at 100 eV, G₀W₀'s gap is an unconverged 4.66 eV between the two states that form the edges with the basis correction, but before the bands mix. Extrapolating the mesh, from 15 and 48 points, changes that by 0.00 eV. The DFT code's own correction for the incomplete basis, taken from two further runs on that finer mesh, one without it and one with it and with the program's own choice of bands and screening cutoff, changes it by −0.06 eV. The self-energy's off-diagonal terms, which let the bands mix, are from one more run on that mesh, with more bands, and change the gap by −0.02 eV. The numerical error is about ±0.25 eV, mostly from the basis. The basis's share of that error isn't measured for this crystal, but is taken as 40% of the correction, and at least 0.25 eV. That of the mixing is taken as 1% of the gap.", "r²SCAN can mix the empty f levels of La with the d levels, which the off-diagonal terms can undo.", "The weights Z, the gaps between the same states and any remark on the bands' order are for the states before they mix.", "The compact d and f levels of La and Ti converge very slowly with the basis in GW, so where they form a band edge, the gap rests on the DFT code's correction for that basis, and may be off by a few tenths of an eV. Its accuracy isn't established for Ti, where the error may be larger.", "Spin–orbit coupling changes r²SCAN's gap by under 0.02 eV.", "The quasiparticle equation is linearised, but for the off-diagonal terms' effect, which is the difference between its roots with and without them. The weights Z are from the runs without the basis correction.", "The DFT code gives the quasiparticle levels and their correction for the basis, and our own scripts extrapolate them in k-points and interpolate them onto a denser mesh of k-points.", "The remaining notes are on the crystal's structure and ground state.", "The crystal lies 7 meV per atom above another structure of this formula, a measured one (COD 1001022) in space group P2_1."]}, "run_times": {"this_property": ["G₀W₀@r²SCAN quasiparticle energies with their ground state, 2 runs (22 atoms, 722 bands, 100 eV screening cutoff): 83 s (9 k-points) and 3.0 min (15 k-points) on 4 vCPUs (AMD EPYC).", "G₀W₀@r²SCAN quasiparticle energies with their ground state (22 atoms, 48 k-points, 722 bands, 100 eV screening cutoff): 3.9 min on 60 vCPUs (Intel Xeon).", "r²SCAN single point with band energies, 3 runs (22 atoms, 40 k-points): from 17 s (bands at 3 k-points) to 24 s (bands at 10 k-points) on 4 vCPUs (AMD EPYC), summing to 60 s.", "G₀W₀@r²SCAN quasiparticle energies without the basis correction, with their ground state (22 atoms, 48 k-points, 722 bands, 100 eV screening cutoff): 9.6 min on 4 vCPUs (Intel Xeon).", "G₀W₀@r²SCAN quasiparticle energies with the basis correction, with their ground state (22 atoms, 48 k-points, 538 bands, 100 eV screening cutoff): 9.5 min on 4 vCPUs (Intel Xeon).", "G₀W₀@r²SCAN quasiparticle energies with the basis correction and off-diagonal terms, with their ground state (22 atoms, 48 k-points, 661 bands, 100 eV screening cutoff): 81 min on 4 vCPUs (Intel Xeon).", "r²SCAN+SOC single point with band energies (22 atoms, 40 k-points, with a search for the band edges over many further k-points): 35 s on 16 vCPUs (AMD EPYC).", "Together these used 11 vCPU-hours."]}}